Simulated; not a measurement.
{"formula": "Ag2BiScS4", "space_group": "P2/m", "property": "lattice thermal conductivity", "of": {"temperature_K": 300}, "method": {"name": "harmonic phonons by finite displacements in r²SCAN", "program": "Our DFT code for the forces and phonopy 4.13 for the interpolation, with our own scripts for the force constants and sums", "known_error": "In our tests of r²SCAN, 11 of 136 crystals with a measured structure had an imaginary mode, and in 7 crystals whose lowest mode was at 20i to 73i cm⁻¹, VASP's lay within 9 cm⁻¹ of it."}, "notes": ["Wavevectors q are in the reciprocal axes of the conventional cell.", "The vibrations are calculated without spin–orbit coupling, which can shift them with such heavy atoms.", "The remaining notes are on the crystal's structure and ground state.", "r²SCAN puts Cu's and Ag's filled d levels too high, so such a compound's gap is typically 0.6 to 1.1 eV too narrow, and can close.", "With spin–orbit coupling a gap in r²SCAN is usually too narrow, so it needn't be nearer the real one than the gap without."], "structure": {"cell": {"a": 6.721, "b": 3.889, "c": 6.847, "beta": 110.7}, "sites": [["Ag", "1a", 0, 0, 0], ["Ag", "1f", 0, 0.5, 0.5], ["Bi", "1e", 0.5, 0.5, 0], ["Sc", "1g", 0.5, 0, 0.5], ["S", "2m", 0.2563, 0, 0.7275], ["S", "2n", 0.2668, 0.5, 0.2661]], "relaxed_in": "r²SCAN", "starting_structure": "a calculated one from the Alexandria database"}, "values": {"conductivity_W_per_m_K": null}, "ground_state": {"method": "r²SCAN", "program": "our DFT code", "energy_above_hull_meV_per_atom": 39, "magnetic_order": "none"}, "notes_on_the_results": {"notes": ["No conductivity was calculated, since the Boltzmann equation needs every phonon to be real.", "There are imaginary modes at 1 of the 12 wavevectors that were calculated. The lowest calculated mode is 15i cm⁻¹ at q = (1/2, 0, 0). It has 59% of its kinetic energy on S, 22% on Bi and 18% on Sc, and moves the atoms mostly along b. S moves furthest. So the crystal would probably distort at 0 K, unless zero-point motion prevents it. Heat can make such a structure stable, which harmonic phonons can't show."]}, "run_times": {"this_property": ["Our DFT code, r²SCAN single point, 25 runs (8 atoms, 128 k-points): 12 to 27 s each on 4 vCPUs (AMD EPYC), summing to 9.5 min.", "Our DFT code, r²SCAN single point, 78 runs: from 10 s (16 atoms, 64 k-points) to 37 s (32 atoms, 32 k-points) on 16 vCPUs (AMD EPYC), summing to 26 min.", "Our DFT code, r²SCAN DFPT permittivity and Born charges with their ground state (8 atoms, 96 k-points, 432-point k-mesh for the density and further k-points of its own for the field's response): 75 s on 16 vCPUs (AMD EPYC).", "phonopy, phonon spectrum and thermal properties from given force constants (8 atoms): 2 s on 4 vCPUs (AMD EPYC).", "phonopy, phonon density of states from given force constants (8 atoms): 2 s on 4 vCPUs (AMD EPYC).", "Together these used 7.8 vCPU-hours."]}}